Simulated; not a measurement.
{"formula": "CeCu2NpO2S2", "space_group": "P4mm", "property": "Mössbauer parameters", "of": {"nucleus": "237Np"}, "method": {"name": "r²SCAN", "program": "dft", "known_error": "In our tests its isomer shifts missed 6 measured ones by 6 mm/s on average, of a range of 92."}, "notes": ["The parameters are for atoms at rest. They are calculated with harder PAW data than usual. Velocities are for the γ ray of 59.54 keV. The coupling is eQVzz, for the ground level's tabulated quadrupole moment Q of +3886 mb (Stone, IAEA, INDC(NDS)-0833, 2021).", "The isomer shift is against NpAl₂, from the density at the nucleus by a straight line that is fitted to the measured shifts of 6 sites. So few sites, of which only one is in a metal, make the known error itself unsure. The one of Np(VI) was missed by 16 mm/s when it was left out of the fit. We haven't compared this nucleus's calculated couplings with measured ones.", "Spin–orbit coupling is left out, which can move the gradients at and beside Ce and Np. In our tests it moved some heavy elements' by next to nothing, and Bi's in Bi₂Se₃ by over half.", "The gradients are those of the magnetic state, whose order, uneven filling of the orbitals or slight distortion can give a site a gradient or an asymmetry that the structure's symmetry forbids.", "The remaining notes are on the crystal's structure and ground state.", "r²SCAN leaves the 4f electron of trivalent Ce at the Fermi level, which can make an insulator a metal. A partly filled 4f shell has several states in r²SCAN, and a calculation can end in one that is up to 0.1 eV per atom above the lowest.", "A partly filled 5f shell has several states in r²SCAN, and a calculation can end in one that is up to 0.1 eV per atom above the lowest, with another gap and another ranking of the magnetic orders.", "The ground state's moments on neptunium are the spins alone, without the orbital moments that spin–orbit coupling brings. The real moments on neptunium, and their order, may be quite different, or they may vanish.", "r²SCAN puts the filled 5f levels of neptunium too high and the empty ones too low, so the real gap may be much wider than r²SCAN's.", "r²SCAN can choose the wrong magnetic order, or give one to a crystal that really has none."], "caution": "The crystal's structure or ground state is in some doubt; see the notes after the results.", "values": {"sites": {"Np": {"isomer_shift_mm_per_s": 25, "quadrupole_coupling_mm_per_s": null}}}, "structure": {"cell": {"a": 3.917, "c": 8.438}, "sites": [["Ce", "1a", 0, 0, 0], ["Cu", "2c", 0.5, 0, 0.3548], ["Np", "1b", 0.5, 0.5, 0.6995], ["O", "2c", 0.5, 0, 0.8502], ["S", "1a", 0, 0, 0.5193], ["S", "1b", 0.5, 0.5, 0.1911]], "relaxed_in": "r²SCAN", "starting_structure": "a calculated one from the Open Quantum Materials Database"}, "ground_state": {"method": "r²SCAN", "program": "dft", "energy_above_hull_meV_per_atom": 71, "magnetic_order": "ferromagnetic", "kind_of_order_is_decided_in_this_method": false}, "notes_on_the_results": {"notes": ["At Np the calculation gives a quadrupole coupling eQVzz of +37.14 mm/s, from Vzz = +19.0 along c and η = 0.08, with Vzz in 10²¹ V/m².", "No quadrupole coupling is given as a value, since the f shell may be partly filled, and this calculation can't be relied on for which of its orbitals are filled.", "No hyperfine field is given, since at Np it usually comes mostly from the 5f electrons' orbital moment, which needs spin–orbit coupling.", "The remaining notes are on the crystal's structure and ground state.", "A distortion to a lower symmetry shifts atoms by up to 0.03 Å, which is averaged out in the structure that is given."]}, "run_times": {"this_property": ["r²SCAN single point with electric field gradients (16 atoms, 168 k-points, spin-polarised, 800 eV cutoff): 4.8 min on 16 vCPUs (AMD EPYC)."]}}